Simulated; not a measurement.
{"formula": "La4SnGe", "space_group": "P2_1/m", "property": "magnetic moments under pressure", "method": {"name": "r²SCAN, from cells of slightly less and more volume with the shape and atoms relaxed, at 0 K", "program": "dft", "known_error": "In our tests of r²SCAN on three strongly magnetic metals, the net moment's fall with pressure was within 12% of the measured one in two of them, but three times too small in YFe₂, and in 29 crystals whose d ln m/d ln V was 1 or more, another meta-GGA found no magnetic order in half, and typically differed by a factor of two in the rest."}, "notes": ["The values leave out spin–orbit coupling.", "The remaining notes are on the crystal's structure and ground state.", "r²SCAN can give a metal moments that are too large, or that the real one lacks, and can choose the wrong order."], "caution": "The crystal's structure or ground state is in some doubt; see the notes after the results.", "values": {"log_moment_slope_with_log_volume": 3.29, "hydrostatic_bulk_modulus_GPa": 44.4}, "structure": {"cell": {"a": 6.026, "b": 7.012, "c": 9.18, "beta": 101.34}, "sites": [["La", "2e", 0.1648, 0.25, 0.05], ["La", "2e", 0.7908, 0.25, 0.631], ["La", "4f", 0.3203, 0.5253, 0.7414], ["Sn", "2e", 0.2264, 0.25, 0.4166], ["Ge", "2e", 0.6565, 0.25, 0.9485]], "relaxed_in": "r²SCAN", "starting_structure": "a calculated one from the Alexandria database"}, "ground_state": {"method": "r²SCAN", "program": "dft", "energy_above_hull_meV_per_atom": 70, "magnetic_order": "antiferromagnetic", "kind_of_order_is_decided_in_this_method": false}, "notes_on_the_results": {"notes": ["With 2% less and more volume (steps of 0.02 in ln V), and the shape and atoms relaxed, in the same magnetic order, the pressure changes by +0.92 and −0.86 GPa, which is a bulk modulus of 44.4 GPa. Each 1% of volume changes a by 0.47%, b by 0.35% and c by 0.21%, and the angles too.", "The integral of the spin density's size, which is 0.33 μB per atom, changes by −7.21% when squeezed and by +5.95% when stretched, so d ln m/d ln V is 3.29.", "The remaining notes are on the crystal's structure and ground state.", "The magnetic order is undecided, since the lowest states are too close to rank with confidence."]}, "run_times": {"this_property": ["r²SCAN relaxation in a fixed cell, 9 runs (24 atoms, 120 k-points, spin-polarised): from 2.3 min (3 steps) to 5.5 min (5 steps) on 16 vCPUs, summing to 32 min."]}}